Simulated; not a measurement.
{"formula": "Sr2SnGe", "space_group": "P2_1/m", "property": "surface energy and work function", "of": {"face": "(0 0 1)", "termination": "Sr, with Ge at 1.37 Å beneath it as cut"}, "method": {"name": "r²SCAN on a slab", "program": "dft", "known_error": "In our r²SCAN tests, work functions were 0.2 eV too low on average and up to 0.7 (37 faces of 16 crystals), and five elements' mean surface energies within 21% of measurement; compounds' are untested."}, "notes": ["The surface stress is rough: in our test on one face of a metal, it went from 0.8 to 1.9 N/m with the mesh and the thickness.", "The slab is bare and stoichiometric. A learned potential (PET-OMat) chose its cut and starting positions, from which r²SCAN relaxed it. A reconstruction may have been missed, and no other thickness was tried.", "The values leave out spin–orbit coupling."], "values": {"surface_energy_J_per_m2": 0.9, "work_function_eV": 2.13, "tensile_surface_stress_averaged_over_directions_N_per_m": 0.6, "outer_atoms_move_out_from_slab_middle_A": {"Sr": -0.13}}, "structure": {"cell": {"a": 6.397, "b": 4.347, "c": 9.499, "beta": 105.3}, "sites": [["Sr", "2e", 0.1956, 0.25, 0.4261], ["Sr", "2e", 0.7142, 0.25, 0.9378], ["Sn", "2e", 0.6376, 0.25, 0.2853], ["Ge", "2e", 0.1352, 0.25, 0.7878]], "relaxed_in": "r²SCAN", "starting_structure": "a calculated one from the Alexandria database", "slab": {"atoms": 16, "thickness_A": 18.3, "surface_cell": {"a": 4.35, "b": 6.4, "gamma": 90.0}}}, "ground_state": {"method": "r²SCAN", "program": "dft", "energy_above_hull_meV_per_atom": 14, "magnetic_order": "none"}, "notes_on_the_results": {"notes": ["The cut breaks 14.4 Sr–Ge (3.33 Å), 14.4 Sr–Sr (3.92 to 4.15 Å) and 7.2 Sr–Sn (3.46 Å) bonds per nm², for the two new faces together.", "Another cut of this face gives 0.81 J/m²."]}, "run_times": {"this_property": ["The learned potential PET-OMat, first guess at the structure, which DFT may not use (8 atoms): 9 s on 4 vCPUs (AMD EPYC).", "The learned potential PET-OMat, screening and relaxations of candidate slabs, 3 runs (at most 112 atoms): from 23 s (1 face) to 1.9 min (14 faces) on 16 vCPUs, summing to 2.7 min.", "r²SCAN relaxation in a fixed cell, 5 runs (cell with vacuum): from 14 s (16 atoms, 54 k-points, 5 steps) to 42 s (24 atoms, 36 k-points, 4 steps) on 16 vCPUs, summing to 2.4 min.", "r²SCAN single point, 8 runs: from 11 s (8 atoms, 936 k-points) to 65 s (24 atoms, 78 k-points, cell with vacuum) on 16 vCPUs, summing to 4.6 min.", "Together these used 2.6 vCPU-hours.", "These runs were for 5 cuts of its faces together."]}}